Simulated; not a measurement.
{"formula": "Zn3PBr2F", "space_group": "Pm", "property": "effective masses", "method": {"name": "r²SCAN+rVV10 without spin–orbit coupling or phonons, as the bare bands' conductivity masses, averaged over each edge's carriers at 300 K", "program": "The DFT code and BoltzTraP2 26.3.1", "known_error": "In our tests against HSE06 with spin–orbit coupling, r²SCAN's mean masses were 8% off for the electrons of 12 semiconductors and 13% off for the holes of nine, which were mostly too light."}, "notes": ["A carrier's mass is the harmonic mean over directions.", "The distance to the next band is the least at one k-point, among the states within 0.1 eV of the edge.", "The remaining notes are on the crystal's structure and ground state.", "The gap in r²SCAN+rVV10 is typically 20 to 30% too narrow, by our tests."], "structure": {"cell": {"a": 6.433, "b": 3.988, "c": 6.893, "beta": 96.46}, "sites": [["Zn", "1a", 0, 0, 0], ["Zn", "1a", 0.4956, 0, 0.7491], ["Zn", "1b", 0.0287, 0.5, 0.5875], ["P", "1a", 0.1433, 0, 0.7153], ["Br", "1b", 0.0803, 0.5, 0.2174], ["Br", "1b", 0.6265, 0.5, 0.5585], ["F", "1a", 0.6969, 0, 0.9733]], "relaxed_in": "r²SCAN+rVV10", "starting_structure": "a calculated one, made by putting other elements into a structure from the Materials Project or the Crystallography Open Database and relaxing it with the learned potential PET-OMat"}, "values": {"electron_mass_mₑ": 0.28, "electron_masses_by_direction_mₑ": {"at 5° from the normal to the bc plane": 0.33, "across that direction": 0.26}, "electron_density_of_states_mass_mₑ": 0.27, "effective_density_of_conduction_states_at_300_K_per_cm3": 3.6e+18, "conduction_bottom_at": "Γ", "distance_to_the_next_conduction_band_eV": 1.11, "hole_mass_mₑ": 0.47, "hole_masses_by_direction_mₑ": {"along b": 0.18, "at 2° from [10−1]": 2.2, "at 6° from [101]": 2.9}, "hole_density_of_states_mass_mₑ": 0.96, "effective_density_of_valence_states_at_300_K_per_cm3": 2.4e+19, "valence_top_at": "Γ", "distance_to_the_next_valence_band_eV": 0.48}, "ground_state": {"method": "r²SCAN+rVV10", "program": "dft", "energy_above_hull_meV_per_atom": 57, "magnetic_order": "none"}, "run_times": {"this_property": ["r²SCAN+rVV10 single point with band energies (7 atoms, 54 k-points, bands at 88 k-points): 15 s on 4 vCPUs (Intel Xeon).", "r²SCAN+rVV10 single point with band energies, 4 runs (7 atoms, 54 k-points): from 6 s (bands at 194 k-points) to 14 s (bands at 320 k-points) on 16 vCPUs, summing to 40 s.", "BoltzTraP2, band interpolation and Boltzmann transport (7 atoms, 2 bands, 508 irreducible k-points): 6 s on 4 vCPUs (AMD EPYC).", "Together these used 12 vCPU-minutes."]}}